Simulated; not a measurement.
{"formula": "Y2MnPt3Ge4", "space_group": "P-4m2", "property": "electric field gradients and quadrupole couplings", "method": {"name": "r²SCAN", "program": "dft", "known_error": "These runs use the DFT code's usual PAW data, as the ground state did."}, "notes": ["The gradients are for atoms at rest. Vzz is the tensor's principal value of largest size. A coupling is the size of eQVzz/h, for the isotope's tabulated quadrupole moment Q (Stone, IAEA, INDC(NDS)-0833, 2021). A site's number counts its element's sites in the structure's order.", "Spin–orbit coupling is left out, which can move the gradients at and beside Pt. In our tests it moved some heavy elements' by next to nothing, and Bi's in Bi₂Se₃ by over half.", "The remaining notes are on the crystal's structure and ground state.", "r²SCAN can give a metal moments that are too large, or that the real one lacks, and can choose the wrong order."], "caution": "Some of these results are doubtful; see the notes after them.", "structure": {"cell": {"a": 4.077, "c": 10.997}, "sites": [["Y", "2g", 0, 0.5, 0.2432], ["Mn", "1a", 0, 0, 0], ["Pt", "1b", 0.5, 0.5, 0], ["Pt", "2g", 0, 0.5, 0.6368], ["Ge", "1c", 0.5, 0.5, 0.5], ["Ge", "1d", 0, 0, 0.5], ["Ge", "2g", 0, 0.5, 0.8589]], "relaxed_in": "r²SCAN", "starting_structure": "a calculated one from the Alexandria database"}, "values": {"sites": {"Y": {"Vzz_1e21_V_per_m2": 4.27, "asymmetry": 0.25}, "Mn": {"Vzz_1e21_V_per_m2": 1.44, "asymmetry": 0.91, "isotope": "55Mn", "quadrupole_coupling_size_MHz": 11.5, "highest_NQR_line_MHz": 3.08}, "Pt1": {"Vzz_1e21_V_per_m2": -3.27, "asymmetry": 0.22, "Vzz_axis": "along c"}, "Pt2": {"Vzz_1e21_V_per_m2": -12.3, "asymmetry": 0.15, "Vzz_axis": "along c (towards a neighbouring Ge)"}, "Ge1": {"Vzz_1e21_V_per_m2": -6.08, "asymmetry": 0.04, "isotope": "73Ge", "quadrupole_coupling_size_MHz": 28.8, "highest_NQR_line_MHz": 4.8}, "Ge2": {"Vzz_1e21_V_per_m2": -6.64, "asymmetry": 0.09, "isotope": "73Ge", "quadrupole_coupling_size_MHz": 31.5, "highest_NQR_line_MHz": 5.24}, "Ge3": {"Vzz_1e21_V_per_m2": 4.69, "asymmetry": 0.37, "isotope": "73Ge", "quadrupole_coupling_size_MHz": 22.2, "highest_NQR_line_MHz": 3.66}}}, "ground_state": {"method": "r²SCAN", "program": "dft", "energy_above_hull_meV_per_atom": 8, "magnetic_order": "antiferromagnetic"}, "notes_on_the_results": {"notes": ["By Löwdin's projections in the DFT code, Pt1's d orbitals hold 9.00 electrons, and dxy + dx²−y² − (dxz + dyz)/2 − dz² is +0.03, with z along the axis of Vzz; Pt2's d orbitals hold 8.98 electrons, and dxy + dx²−y² − (dxz + dyz)/2 − dz² is +0.02, with z along the axis of Vzz. These counts move charge from anions to cations, so they compare only between sites with like neighbours, and to about 0.03 electron. A positive imbalance makes Vzz more positive, but uneven p orbitals, which aren't counted, often outweigh it.", "The gradient at Pt1 and Pt2 is what is left of large parts that cancel.", "At Y, Mn, Ge1, Ge2 and Ge3, a coarser mesh of k-points may change the gradient by up to a quarter, or by 0.04 × 10²¹ V/m² where it is small.", "We haven't compared a gradient at Pt1 and Pt2 with measurement, so the known error doesn't cover it.", "The gradients are those of the magnetic state, whose order, uneven filling of the orbitals or slight distortion can give a site a gradient or an asymmetry that the structure's symmetry forbids. Where it makes a site's atoms differ, the largest is given. Vzz runs from +4.27 to +4.69 at Ge3. An NQR line leaves out the hyperfine field of that order, which would split it.", "Where the asymmetry is near 1, Vzz's sign and axis say little.", "The remaining notes are on the crystal's structure and ground state.", "In its magnetic order, a distortion shifts atoms by up to 0.01 Å, which is averaged out in the structure that is given."]}, "run_times": {"this_property": ["r²SCAN single point with electric field gradients (20 atoms, 528 k-points, spin-polarised): 5.6 min on 16 vCPUs (Intel Xeon).", "r²SCAN single point with electric field gradients on a coarser k-mesh as a check (20 atoms, 280 k-points, spin-polarised): 3.5 min on 16 vCPUs (Intel Xeon).", "r²SCAN single point (20 atoms, 288 k-points, spin-polarised): 1.9 min on 16 vCPUs (AMD EPYC).", "Together these used 2.9 vCPU-hours."]}}